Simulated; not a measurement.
{"formula": "CaYMgZn", "space_group": "P4mm", "property": "magnetic moments under pressure", "method": {"name": "r²SCAN, from cells of slightly less and more volume with the shape and atoms relaxed, at 0 K", "program": "dft", "known_error": "In our tests of r²SCAN on three strongly magnetic metals, the net moment's fall with pressure was within 12% of the measured one in two of them, but three times too small in YFe₂, and in 29 crystals whose d ln m/d ln V was 1 or more, another meta-GGA found no magnetic order in half, and typically differed by a factor of two in the rest."}, "caution": "The crystal's structure or ground state is in some doubt; see the notes after the results.", "values": {"log_moment_slope_with_log_volume": 0.41, "hydrostatic_bulk_modulus_GPa": 38.5}, "structure": {"cell": {"a": 3.685, "c": 7.752}, "sites": [["Ca", "1a", 0, 0, 0], ["Y", "1a", 0, 0, 0.4476], ["Mg", "1b", 0.5, 0.5, 0.7125], ["Zn", "1b", 0.5, 0.5, 0.2423]], "relaxed_in": "r²SCAN", "starting_structure": "a calculated one from the Alexandria database"}, "ground_state": {"method": "r²SCAN", "program": "dft", "energy_above_hull_meV_per_atom": 41, "magnetic_order": "ferromagnetic", "kind_of_order_is_decided_in_this_method": false}, "notes_on_the_results": {"notes": ["With 2% less and more volume (steps of 0.02 in ln V), and the shape and atoms relaxed, in the same magnetic order, the pressure changes by +0.80 and −0.74 GPa, which is a bulk modulus of 38.5 GPa. Each 1% of volume changes a by 0.19% and c by 0.61%.", "The integral of the spin density's size, which is 0.12 μB per atom, changes by −0.84% when squeezed and by +0.80% when stretched, so d ln m/d ln V is 0.41. The net moment changes by −0.003 and +0.001 μB per formula unit.", "The remaining notes are on the crystal's structure and ground state.", "The magnetic order is undecided, since the lowest states are too close to rank with confidence. DFT often gives a metal weak moments that the real one lacks, so this one's may not be real."]}, "run_times": {"this_property": ["r²SCAN relaxation in a fixed cell, 5 runs (4 atoms, 1,944 k-points, spin-polarised): from 33 s (2 steps) to 63 s (4 steps) on 16 vCPUs, summing to 3.6 min."]}}